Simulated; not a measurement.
{"film": "amorphous In–Ga–Zn oxide (In:Ga:Zn = 3:2:1)", "defect": "an oxygen vacancy", "method": "Plane-wave PAW DFT in VASP 6.6.1, with the potentials In_d, Ga_d_GW, Zn, O and H, at 450 eV, in a periodic amorphous cell of about 72 metal atoms, made self-consistent at the one k-point (¼, ¼, ¼). Each run begins with a rough one in PBEsol, which in a charged cell gives a BRMIX warning, as it starts from neutral atoms. Every run is a single point at a structure that r²SCAN relaxed in our DFT code, in a cell that a learned potential had quenched. A defect's structure is a minimum from a search about one site. It needn't be the lowest there, nor its charge the stable one. The cell has one defect for about 100 O, and a uniform background cancels any charge. Its O are matched to the perfect film's by the least movement, which also names any vacant site, and a distance from the defect is from the nearest of that site and its H. The O K edge is the absorption of X-rays by one O's 1s electron, in the dipole approximation, as the mean of three polarisations. The cell is made self-consistent, without spin, with a whole 1s electron or half of one taken from that O and from the cell, in the meta-GGA r²SCAN or LAK. With that density held, the empty levels are found at four special k-points. A line's energy is its level, plus the cost in total energy of the whole hole in the same functional, plus one constant for each method, which puts crystalline ZnO's highest peak at 537.6 eV, the median of seven published spectra, which span 1.1 eV. Lines are Gaussians, 1 eV wide at half height, and there are no vibrations or excitations of a second electron. Everything is for 528 to 548 eV. The edge is where the cross-section first reaches 0.25 Mb, the mean energy is weighted by it, and a peak is a maximum that stands out by 3% of the highest. An initial-state shift is the depth of r²SCAN's 1s level with no hole, less the mean in the perfect cell. For that, the levels of the half of the atoms that lie furthest from the defect are aligned with the perfect cell's. The O is the hydroxyl's, or at a vacancy the one within 4 Å whose level the vacancy changes most, up or down. It's compared with the O at the same site of the perfect film. A film's spectrum would be the mean over all its O. In, Ga and Zn count as bonded to O within 2.65, 2.35 and 2.5 Å, and to H within 2.45, 2.2 and 2.25, and H to O within 1.3.", "film's_making": "The film is modelled by 8 cubic, periodic and stoichiometric cells of 174 atoms, with no surface and no hydrogen of their own. A learned potential cooled each from a melt, at 10 K/ps from 1,900 to 700 K, at no pressure. r²SCAN relaxed the cells to zero pressure, though a cube keeps a shear stress of about 1 GPa, and aged them: it put a vacancy (neutral, and +2) or a proton at each O, or a hydride beside each metal atom, relaxed, undid that and relaxed again, and kept any form that was over 0.04 eV lower with no O–O or metal–metal bond. A wider search can still find lower ones. A sputtered or ALD film isn't made so, and its structure may differ.", "known_errors": "At three sites in r²SCAN with a whole hole, a 3×3×3 mesh in place of the four k-points changed the cross-section by 1% on average, and moved the edge and peaks by at most 0.1 eV, though a faint peak can come or go. No larger cell was tried, and no second code has repeated a spectrum.", "lab_check": "Six measured peaks of crystalline β-Ga₂O₃, In₂O₃ and Mg(OH)₂ were compared with our nearest ones. On the scale that we had fixed beforehand, from the highest peaks of ZnO and MgO, r²SCAN's with a whole hole were 1.0 eV off on average, or 30% of the peaks' spacing, which misses our bar of 15%. That matched different peaks of MgO, so after seeing the spectra we set the scale here on ZnO alone. On it the miss is 0.5 eV (15%) with a whole hole in either functional, which is no fresh test. Half a hole does as well on the oxides, but gives no separate first peak in the hydroxide. The heights weren't checked, and we found no measured spectrum of a film like these or of a defect.", "series": "O K edges: oxygen vacancies in amorphous In–Ga–Zn oxide (In:Ga:Zn = 3:2:1)", "cell": {"name": "cell 4, site 167", "atoms_with_no_defect": "In36 Ga24 Zn12 O102", "side_Å": 13.03, "film's_density_g/cm³": 6.15}, "charge": "0", "metals_about_the_vacant_site_in_the_perfect_film": "In2GaZn", "atoms_within_4_Å_of_the_defect_or_described_below,_by_their_numbers_in_this_cell,_xyz_in_Å": "the vacant site: 0.00 0.00 0.00; Ga 43: -0.40 1.14 0.95; In 10: -1.98 -0.25 -0.71; O 94: 0.96 2.20 -0.03; In 21: 1.90 0.80 -1.52; O 163: -0.15 0.56 2.71; O 156: -1.27 -2.26 1.04; Zn 63: -0.02 -2.92 -0.31; O 112: -1.46 1.21 -2.27; O 159: 1.04 -0.65 -2.70; O 105: -1.42 -2.02 -1.73; Zn 60: -0.41 -1.55 2.59; O 165: -1.40 2.75 1.13; O 121: 1.86 -2.73 0.26; O 160: -3.25 0.50 1.07; O 138: 3.50 0.43 -0.37; Zn 69: -0.11 0.87 -3.62; O 154: 2.56 1.48 2.28; O 129: 1.45 -1.73 3.05; In 17: -0.40 3.77 -0.67", "about_this_form": ["In r²SCAN this form's highest filled level lies 0.3 to 0.7 eV under the conduction edge. "], "O": "atom 154", "is": "the most changed O within 4 Å", "neighbours_(and_how_many_O_each_metal_has)": "Ga at 1.81 Å (4 O), In at 2.07 Å (5 O), In at 2.13 Å (6 O)", "from_the_defect_Å": 3.73, "in_the_perfect_film": "Ga at 1.85 Å (4 O), In at 2.21 Å (6 O), In at 2.21 Å (6 O), Ga at 2.22 Å (5 O)", "moved_from_there_Å": 0.46, "initial-state_shift_in_r²SCAN_eV": -0.27, "of_which_the_change_from_the_perfect_film_eV": -0.42, "absorption_in_the_perfect_film": {"cross-section_in_Mb_at_every_0.5_eV_from_528_eV": {"r²SCAN, whole hole": "0.00 0.00 0.00 0.00 0.00 0.02 0.06 0.15 0.28 0.44 0.61 0.77 0.90 0.92 0.86 0.81 0.73 0.67 0.74 0.85 0.90 0.84 0.70 0.58 0.53 0.53 0.50 0.43 0.44 0.48 0.51 0.52 0.49 0.43 0.36 0.31 0.29 0.29 0.29 0.29 0.31", "r²SCAN, half a hole": "0.00 0.00 0.00 0.00 0.01 0.04 0.11 0.20 0.32 0.45 0.59 0.75 0.84 0.87 0.88 0.82 0.74 0.77 0.89 1.00 1.10 1.09 0.91 0.74 0.71 0.69 0.61 0.58 0.60 0.60 0.61 0.63 0.60 0.51 0.43 0.39 0.38 0.35 0.33 0.35 0.35", "LAK, whole hole": "0.00 0.00 0.00 0.00 0.00 0.02 0.08 0.16 0.29 0.43 0.59 0.74 0.87 0.90 0.86 0.81 0.70 0.64 0.71 0.81 0.85 0.80 0.68 0.57 0.52 0.51 0.48 0.42 0.43 0.48 0.50 0.51 0.48 0.42 0.35 0.30 0.29 0.29 0.28 0.28 0.30"}, "peaks_in_eV_(and_Mb)": {"r²SCAN, whole hole": "534.3 (0.93), 538.0 (0.90), 543.4 (0.52)", "r²SCAN, half a hole": "534.9 (0.88), 538.2 (1.12), 543.5 (0.63)", "LAK, whole hole": "534.4 (0.90), 537.9 (0.85), 543.4 (0.51)"}, "edge_eV": {"r²SCAN, whole hole": 531.89, "r²SCAN, half a hole": 531.72, "LAK, whole hole": 531.86}, "mean_energy_eV": {"r²SCAN, whole hole": 538.64, "r²SCAN, half a hole": 538.92, "LAK, whole hole": 538.63}}, "absorption_with_the_defect": {"cross-section_in_Mb_at_every_0.5_eV_from_528_eV": {"r²SCAN, whole hole": "0.00 0.00 0.00 0.00 0.01 0.04 0.12 0.22 0.36 0.54 0.67 0.72 0.75 0.74 0.78 0.79 0.69 0.64 0.65 0.62 0.60 0.62 0.57 0.57 0.65 0.70 0.69 0.68 0.64 0.56 0.51 0.46 0.43 0.42 0.39 0.36 0.34 0.35 0.34 0.33 0.30", "r²SCAN, half a hole": "0.00 0.00 0.00 0.00 0.03 0.08 0.15 0.24 0.38 0.54 0.62 0.67 0.75 0.80 0.81 0.75 0.74 0.80 0.77 0.71 0.74 0.73 0.66 0.69 0.77 0.81 0.84 0.87 0.79 0.67 0.60 0.56 0.55 0.54 0.48 0.45 0.44 0.43 0.41 0.38 0.34", "LAK, whole hole": "0.00 0.00 0.00 0.00 0.01 0.05 0.13 0.23 0.36 0.53 0.64 0.70 0.73 0.74 0.78 0.77 0.65 0.61 0.62 0.60 0.58 0.58 0.55 0.56 0.64 0.69 0.66 0.65 0.63 0.56 0.51 0.46 0.42 0.40 0.37 0.35 0.34 0.34 0.33 0.32 0.29"}, "peaks_in_eV_(and_Mb)": {"r²SCAN, whole hole": "535.3 (0.80), 540.6 (0.71)", "r²SCAN, half a hole": "534.8 (0.82), 536.6 (0.81), 538.2 (0.75), 541.4 (0.87)", "LAK, whole hole": "535.2 (0.79), 540.5 (0.69)"}, "edge_eV": {"r²SCAN, whole hole": 531.62, "r²SCAN, half a hole": 531.53, "LAK, whole hole": 531.58}, "mean_energy_eV": {"r²SCAN, whole hole": 538.87, "r²SCAN, half a hole": 539.14, "LAK, whole hole": 538.84}}, "change_from_the_perfect_film_eV": {"edge": {"r²SCAN, whole hole": -0.28, "r²SCAN, half a hole": -0.19, "LAK, whole hole": -0.28}, "mean energy": {"r²SCAN, whole hole": 0.23, "r²SCAN, half a hole": 0.23, "LAK, whole hole": 0.21}}, "run_times": ["r²SCAN ground state, with core levels and field gradients, in VASP, 2 runs (173 to 174 atoms): 548 to 839 s each on 16 vCPUs (AMD EPYC).", "r²SCAN single point with a core hole, and its absorption at that density, in VASP, 2 runs (173 to 174 atoms): 2,703 to 3,845 s each on 16 vCPUs (AMD EPYC).", "r²SCAN single point with half a core hole, and its absorption at that density, in VASP, 2 runs (173 to 174 atoms): 3,117 to 3,169 s each on 16 vCPUs (AMD EPYC).", "LAK single point with a core hole, and its absorption at that density, in VASP, 2 runs (173 to 174 atoms): 2,835 to 2,924 s each on 16 vCPUs (AMD EPYC, Intel Xeon).", "LAK ground state, with core levels and field gradients, in VASP, 2 runs (173 to 174 atoms): 793 to 922 s each on 16 vCPUs (AMD EPYC)."]}